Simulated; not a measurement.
{"formula": "RbGaHfBr6", "space_group": "P-31c", "property": "Bader charges", "method": {"name": "r²SCAN+rVV10, with Bader's analysis of the density", "program": "our DFT code", "known_error": "In our tests on over 100 crystals, our DFT code's and VASP's mean charges of an element differed by 0.01 e in the median, and by about 0.3 e at most, in perchlorates, where our DFT code's match a calculation with all the electrons."}, "notes": ["A Bader charge is not an oxidation state: in a salt it's usually smaller, and in an alloy it also counts how the atoms share the space.", "Our own script averages the atoms' charges, and gives any maximum of the density on a bond between two like atoms of a non-metal or metalloid to those atoms.", "The values leave out spin–orbit coupling.", "The remaining notes are on the crystal's structure and ground state.", "The gap of a halide in r²SCAN+rVV10 is typically 25 to 35% too narrow, by our tests.", "With spin–orbit coupling a gap in r²SCAN+rVV10 is usually too narrow, so it needn't be nearer the real one than the gap without."], "structure": {"cell": {"a": 7.555, "c": 13.275}, "sites": [["Rb", "2b", 0, 0, 0], ["Ga", "2c", "1/3", "2/3", 0.25], ["Hf", "2d", "2/3", "1/3", 0.25], ["Br", "12i", 0.0434, 0.3936, 0.6359]], "relaxed_in": "r²SCAN+rVV10", "starting_structure": "a calculated one from the Alexandria database"}, "values": {"mean_charges_e": {"Rb": 0.86, "Ga": 0.71, "Hf": 2.32, "Br": -0.65}, "mean_basin_volumes_Å3": {"Rb": 29.3, "Ga": 23.8, "Hf": 12.6, "Br": 41.6}}, "ground_state": {"method": "r²SCAN+rVV10", "program": "our DFT code", "energy_above_hull_meV_per_atom": 72, "magnetic_order": "none"}, "notes_on_the_results": {"notes": ["The basins leave out 4% of the cell, where the density is under 0.001 electrons per bohr³."]}, "run_times": {"this_property": ["Our DFT code, r²SCAN+rVV10 single point with Bader charges (18 atoms, 75 k-points): 21 s on 16 vCPUs (Intel Xeon)."]}}